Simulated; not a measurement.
{"formula": "YNi2Ir3", "space_group": "P6/mmm", "property": "orbital make-up of the electronic states", "method": {"name": "r²SCAN, with Löwdin's projections of the states", "program": "our DFT code", "known_error": "In our tests on 61 crystals, our DFT code and VASP agreed within 0.05 eV on a centre and 1 point on a share nine times in ten, but another choice of orbitals often changes a share by 10 to 60% of itself, and typically moves a centre by 0.1 eV, or by 0.3 for an early metal's d and 0.7 for a metal's p."}, "notes": ["Our DFT code projects the states on free atoms' orbitals, made orthogonal by Löwdin's method, and our own script averages over energy, so counts and shares are approximate.", "A shell's centre is the mean energy of the middle 80% of its filled states, over all its element's atoms, and its marks are the means around their 10% and 90% points. Its count includes its share of the bonds, so a formally empty shell has one too.", "Energies are from the Fermi level, and states are counted down to −12 eV, or −17 for Y 4d. A shell may have gaps between its marks, so its centre is a mean and needn't be a level. Weight in a distant band can pull a mark far out, and the centre too.", "Densities of states are of both spins, and are converged to about 5%, except beside narrow peaks and in dips. Those at the Fermi level are averaged over about 0.1 eV, so beside a steep edge they take in its tail.", "The rest of the states lies in shells that aren't named, such as most elements' outer s, or in no orbital, as between the atoms. Most metals' empty p shells aren't projected on, so their neighbours' counts and shares take in part of that weight.", "The d shell of Y is wide enough to take in part of the neighbours' states, so its weight in the filled states and at the Fermi level can be too high.", "These states are calculated without spin–orbit coupling, which would split Ir 5d."], "structure": {"cell": {"a": 5.186, "c": 4.018}, "sites": [["Y", "1a", 0, 0, 0], ["Ni", "2c", "1/3", "2/3", 0], ["Ir", "3g", 0.5, 0, 0.5]], "relaxed_in": "r²SCAN", "starting_structure": "a calculated one, made by putting other elements into a structure from the Materials Project or the Crystallography Open Database and relaxing it with the learned potential PET-OMat"}, "values": {"filled_shells": {"Y 4d": {"electrons_per_atom": 2.1, "centre_eV": -2.89, "lower_mark_eV": -5.7, "upper_mark_eV": -0.8}, "Ni 3d": {"electrons_per_atom": 8.8, "centre_eV": -1.96, "lower_mark_eV": -4.2, "upper_mark_eV": -0.7}, "Ir 5d": {"electrons_per_atom": 8.0, "centre_eV": -3.32, "lower_mark_eV": -5.7, "upper_mark_eV": -0.7}}, "states_at_the_fermi_level_per_eV_per_atom": 0.77, "mean_states_per_eV_per_atom_in_ranges_from_the_fermi_level": {"−1.5 to 0 eV": 1.59, "−0.3 to 0 eV": 0.85, "0 to 0.3 eV": 0.74, "0 to 1.5 eV": 0.69}, "shares_at_the_fermi_level_percent": {"Ir 5d": 58, "Ni 3d": 29, "Y 4d": 5, "the rest": 8}, "states_at_the_fermi_level_per_eV_per_atom_of_its_element": {"Y 4d": 0.22, "Ni 3d": 0.66, "Ir 5d": 0.89}}, "ground_state": {"method": "r²SCAN", "program": "our DFT code", "energy_above_hull_meV_per_atom": 11, "magnetic_order": "none"}, "notes_on_the_results": {"notes": ["Within 1.5 eV of the Fermi level the density of states, per eV and atom and averaged over about 0.1 eV, is highest (2.92) at −1.15 eV. It stays above half of that from −1.38 to −0.58 eV. Within 1.5 eV of the Fermi level it is lowest (0.35) at the upper end of that range."]}, "run_times": {"this_property": ["Our DFT code, r²SCAN single point with density of states (6 atoms, 576 k-points, 3,600-point k-mesh for the density of states): 25 s on 4 vCPUs (AMD EPYC)."]}}